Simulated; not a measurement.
{"formula": "K2HgSnSe4", "space_group": "I-42m", "property": "band gap", "method": {"name": "HSE06, without phonons or spin–orbit coupling, but for the values that name the coupling", "program": "dft", "known_error": "In our tests on 150 semiconductors to which it gave 1 to 4 eV, HSE06 missed the measured gap by 0.3 eV on average, and was up to about 1 eV too narrow in ionic ones."}, "notes": ["HSE06's band edges were sought on its k-mesh, at points where the ground state's bands lie at or near their edges, and where its own levels pointed to a narrower gap. So a place that symmetry doesn't fix is usually taken from those bands, and is only rough.", "The change that spin–orbit coupling makes to the gap is from HSE06 made self-consistent with it.", "In our tests on 16 gaps under 4 eV, HSE06 with the coupling was 0.2 eV narrower than measured on average, and it can be 1 eV narrower in an ionic crystal.", "Coordinates of k are in the reciprocal axes of the conventional cell."], "structure": {"cell": {"a": 8.007, "c": 6.994}, "sites": [["K", "4c", 0, 0.5, 0], ["Hg", "2a", 0, 0, 0], ["Sn", "2b", 0, 0, 0.5], ["Se", "8i", 0.1743, 0.1743, 0.2685]], "relaxed_in": "r²SCAN+rVV10", "starting_structure": "a measured one from the Crystallography Open Database"}, "values": {"band_gap_eV": 2.44, "gap_type": "indirect", "valence_top_at": "near k = (0.18, 0.18, 0)", "conduction_bottom_at": "Γ", "least_direct_gap_eV": 2.48, "least_direct_gap_at": "Γ", "band_gap_with_spin_orbit_eV": 2.34, "gap_type_with_spin_orbit": "direct, or nearly so", "least_direct_gap_with_spin_orbit_eV": 2.34}, "measured": ["Measured on K2HgSnSe4 (tetragonal): band gap 2.01 eV."], "ground_state": {"method": "r²SCAN+rVV10", "program": "dft", "energy_above_hull_meV_per_atom": 0, "band_gap_eV": 1.93, "band_gap_with_spin_orbit_eV": 1.85, "magnetic_order": "none"}, "notes_on_the_results": {"notes": ["At their nearest, the two edges' k-points lie 0.20 Å⁻¹ apart."]}, "run_times": {"this_property": ["HSE06 single point with band energies, 2 runs (8 atoms): 20 s (3×3×3 k-mesh, bands at 2 k-points) and 41 s (45 k-points, bands at 9 k-points) on 16 vCPUs (AMD EPYC).", "HSE06+SOC single point with band energies (8 atoms, 3×3×3 k-mesh, bands at 2 k-points): 2.7 min on 16 vCPUs (AMD EPYC).", "Together these used 59 vCPU-minutes."]}}